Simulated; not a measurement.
{"formula": "As2Se3", "space_group": "C2/m", "property": "a dopant's or impurity's charge states, levels and formation energy", "of": {"defect": "Mg on As's site", "site": ["As", "4i", 0.2954, 0, 0.8623]}, "series": ["Guests on As's site in As2Se3 (C2/m)", "Mg on As's site in different crystals"], "results": {"r²SCAN+rVV10": {"method": {"name": "r²SCAN+rVV10 supercell at one k-point, searched from several starting structures in PBEsol, corrected for its size, and set against HSE06's band edges, with the energies of the states that are stable or nearly so from a larger supercell of 100 atoms at four k-points", "program": "VASP 6.6.1 for the supercells and the alignment of the band edges, and our DFT code for the host's permittivities, gap in HSE06 and competing phases, with our own scripts for the search, the relaxations and the size correction", "known_error": "As it's run here, 23 levels of single acceptors were 0.20 eV from measured ones on average, or 48% of their mean depth, and mostly too deep. It gave no value for 1 more, which may be the harder ones. For impurities of all sorts it missed our pass mark in Ge, since it lacked over a fifth of the levels and it often mistook the change from one guest to another: 29 levels were 24% of the gap off on average, and mostly too high. The tests of the method as it's run here weren't blind: the calculation, and our rules for which values count, were refined after results on those cases had been seen, though nothing was fitted to them. With earlier builds and no larger supercell, a blind test missed our pass mark on 15 acceptors, whose depths were 0.20 eV from measured ones on average (75% of the mean depth), and mostly too large. Formation energies were checked only for 8 interstitial 3d metals in Si, and were 0.43 eV (16%) from measured ones on average, and mostly too low.", "formation_energies": "They are VASP's, all shifted by under 0.01 eV, which is our DFT code's difference from it on single points at a charge of −1, each with its own elements. That is because VASP's PAW files here are lighter."}, "values": {"host_band_gap_in_HSE06_eV": 1.06, "stable_charges": [0, -1], "transition_levels": [{"charges": "0/-1", "rests_on": "a hydrogen-like model with r²SCAN's band mass", "above_valence_band_eV": 0.0, "below_conduction_band_eV": 1.06, "kind": "shallow acceptor"}], "formation_energy_with_fermi_level_at_valence_band_top_eV": {"+1": 0.87, "0": 0.54, "-1": 0.54}, "formation_energy_with_fermi_level_in_mid_gap_eV": 0.01, "growth_for_these_energies": {"favours_the_defect": "most", "chemical_potentials_from_elements_at_0_K_eV": {"Mg": -2.88, "As": -0.2}, "in_equilibrium_with": ["solid MgSe₂ from the Materials Project", "solid MgSe from the Materials Project"]}}, "bader_charges": {"method": "Bader's partition of r²SCAN+rVV10's density in our DFT code, on VASP's structures and spins, in units of e. They are usually much smaller than formal charges.", "by_the_cell's_charge": {"−1": {"guest": 1.67, "atom_that_it_replaces": 0.66, "nearest_neighbours": [{"element": "Se", "count": 6, "mean_charge": -0.63, "in_the_perfect_crystal": -0.4}]}}}, "second_code": {"method": "Our DFT code repeated the stable states in r²SCAN+rVV10 as single points on VASP's structures and spins, with its own PAW files and its own energies of the elements. It then searched each for a lower electronic state, with the spin free and the atoms held. The structures, the band edges, any change in a larger supercell and any hydrogen-like estimate are taken from the first calculation, so those aren't checked.", "formation_energy_from_the_elements_in_mid_gap": {"VASP_eV": -2.66, "dft_eV": -2.66, "difference_as_percent": 0.1}, "search_by_charge": {"−1": "It found no state more than 0.05 eV lower."}}}, "HSE06": {"method": {"name": "HSE06 supercell at one k-point, with the atoms relaxed from where r²SCAN+rVV10 left them after a search in PBEsol, and corrected for its size, with r²SCAN+rVV10's changes of energy in a larger supercell of 100 atoms at four k-points", "program": "Our DFT code, after the semilocal runs in VASP 6.6.1, with our own scripts for the search, the relaxations and the size correction", "known_error": "As it's run here, 22 levels of single acceptors were 0.12 eV from measured ones on average, or 29% of their mean depth. It gave no value for 2 more, which may be the harder ones. For impurities of all sorts it missed our pass mark in Ge, since it lacked over a fifth of the levels and it often mistook the change from one guest to another: 30 levels were 24% of the gap off on average, and mostly too high. The tests of the method as it's run here weren't blind: the calculation, and our rules for which values count, were refined after results on those cases had been seen, though nothing was fitted to them."}, "values": {"host_band_gap_eV": 1.02, "stable_charges": [1, -1], "further_charges_may_be_stable": true, "transition_levels": [{"charges": "+1/-1", "above_valence_band_eV": 0.01, "below_conduction_band_eV": 1.01}]}}, "DD-RSH-CAM": {"method": {"name": "DD-RSH-CAM supercell at one k-point, with the atoms relaxed from where r²SCAN+rVV10 left them after a search in PBEsol, and corrected for its size, with r²SCAN+rVV10's changes of energy in a larger supercell of 100 atoms at four k-points", "program": "Our DFT code, after the semilocal runs in VASP 6.6.1, with our own scripts for the search, the relaxations and the size correction", "known_error": "As it's run here, 20 levels of single acceptors were 0.53 eV from measured ones on average, or 122% of their mean depth, and mostly too deep. We count that as a miss. It gave no value for 4 more, which may be the harder ones. For impurities of all sorts it missed our pass mark in Ge, since it lacked over a fifth of the levels and it often mistook the change from one guest to another: 30 levels were 23% of the gap off on average, and mostly too high. The tests of the method as it's run here weren't blind: the calculation, and our rules for which values count, were refined after results on those cases had been seen, though nothing was fitted to them."}, "values": {"host_band_gap_eV": 0.94, "stable_charges": [0, -1], "transition_levels": [{"charges": "0/-1", "rests_on": "a hydrogen-like model with r²SCAN's band mass", "above_valence_band_eV": 0.0, "below_conduction_band_eV": 0.94, "kind": "shallow acceptor"}]}}}, "agreement": "The functionals r²SCAN+rVV10, HSE06 and DD-RSH-CAM agree that this defect can turn negative (an acceptor level), but not on whether it can also turn positive (a donor level): in r²SCAN+rVV10 and DD-RSH-CAM it is stable at a charge of 0 and −1; in HSE06 at +1 and −1. A level counts here however deep it is, and needn't dope the crystal. Further charges may be stable in HSE06. The one level that can be compared is (0/−1): r²SCAN+rVV10 and DD-RSH-CAM make it shallow by the same hydrogen-like model, and differ by under 1% of the gap. These results aren't independent: the hybrids start from r²SCAN+rVV10's structures and spins, or from each other's, and try no other charge, and r²SCAN+rVV10 takes HSE06's band edges.", "formation_energy_from_the_elements_in_mid_gap": {"about": "The guest comes from its element at 0 K, and any atom that it replaces returns to its own, so no compound limits their chemical potentials. The Fermi level is in the middle of HSE06's gap, and each method has its own lowest charge there. The elements have r²SCAN's structures and magnetic orders in each method, but for weak moments and moves worth under 0.05 eV, and any change that r²SCAN found in a larger supercell is added in each. Unless it's noted otherwise, the r²SCAN and rev-vdW-DF2 values are VASP's, shifted by our DFT code's difference from it on single points in r²SCAN. The HSE06 value comes from the same code and supercells as its levels, with no dispersion forces. The rev-vdW-DF2 value comes from single points in VASP on r²SCAN's structures and spins, at each charge within 0.5 eV of the lowest in r²SCAN. HSE06's and rev-vdW-DF2's formation energies haven't been checked against measurements.", "r²SCAN+rVV10": {"program": "VASP, shifted towards our DFT code", "charge": -1, "energy_eV": -2.66}, "HSE06": {"program": "our DFT code", "charge": -1, "energy_eV": -2.64, "by_charge_with_fermi_level_at_valence_band_top_eV": {"+1": -2.14, "−1": -2.12}}, "rev-vdW-DF2": {"program": "VASP, shifted towards our DFT code", "charge": -1, "energy_eV": -2.1}, "agreement": {"on_the_sign": "they agree", "spread_eV": 0.56, "spread_as_percent_of_the_mean_size": 23}}, "explaining_quantities": {"about": "These are for the first supercell, and the charges that came out stable, except those whose energy is only an estimate. Each functional relaxes from the last one's structure, and stops once it's predicted to gain under 8 meV more (16 in r²SCAN, after its first step), so distances may be a few hundredths of an Å off its own minimum, or still the last one's. One k-point can split bonds that should be equal, by as much as 6% for a soft centre in a narrow gap, and so a splitting of that size doesn't show a real distortion. A guest's move off its site may be false too. Orbitals are Kohn–Sham ones at the supercell's one k-point, which misses the band edges, and count from that functional's own valence-band top with no correction for the cell's charge, so they aren't transition levels. The nearest atoms needn't all be bonded.", "host_band_edges_on_r²SCAN+rVV10's_structure_with_the_mean_potentials_aligned": {"r²SCAN+rVV10": {"valence_band_top_eV": 0.0, "conduction_band_bottom_eV": 0.74}, "HSE06": {"valence_band_top_eV": -0.15, "conduction_band_bottom_eV": 0.91}}, "host_static_permittivity_in_r²SCAN_principal_values": [13.2, 77.5, 100.7], "r²SCAN+rVV10": {"moments_and_shares": "within VASP's atomic spheres", "nearest_atoms_of_the_replaced_atom_Å": {"Se": [2.53, 2.61, 2.61, 2.76, 2.76, 2.83]}, "by_charge": {"-1": {"nearest_atoms_Å": {"Se": [2.66, 2.67, 2.67, 2.7, 2.71, 2.71]}, "guest_off_its_site_Å": 0.1, "largest_move_of_a_host_atom_Å": 0.1, "the_cell's_moment_μB": 0, "highest_filled_orbital": {"eV": -0.13, "percent_on_the_guest": 0}, "lowest_empty_orbital": {"eV": 1.0, "percent_on_the_guest": 0}}}}, "HSE06": {"moments_and_shares": "Hirshfeld's and Voronoi's, in our DFT code", "nearest_atoms_of_the_replaced_atom_Å": {"Se": [2.51, 2.6, 2.6, 2.76, 2.76, 2.83]}, "by_charge": {"+1": {"nearest_atoms_Å": {"Se": [2.63, 2.64, 2.66, 2.7, 2.74, 2.74]}, "guest_off_its_site_Å": 0.36, "largest_move_of_a_host_atom_Å": 0.99, "the_cell's_moment_μB": 0, "highest_filled_orbital": {"eV": -0.12, "percent_on_the_guest": 0}, "lowest_empty_orbital": {"eV": 1.33, "percent_on_the_guest": 0}}, "-1": {"nearest_atoms_Å": {"Se": [2.66, 2.69, 2.69, 2.7, 2.72, 2.72]}, "guest_off_its_site_Å": 0.12, "largest_move_of_a_host_atom_Å": 0.11, "the_cell's_moment_μB": 0, "highest_filled_orbital": {"eV": -0.16, "percent_on_the_guest": 0}, "lowest_empty_orbital": {"eV": 1.36, "percent_on_the_guest": 0}}}}, "DD-RSH-CAM": {"moments_and_shares": "Hirshfeld's and Voronoi's, in our DFT code", "nearest_atoms_of_the_replaced_atom_Å": {"Se": [2.52, 2.6, 2.6, 2.76, 2.76, 2.82]}, "by_charge": {"-1": {"nearest_atoms_Å": {"Se": [2.66, 2.68, 2.69, 2.7, 2.72, 2.72]}, "guest_off_its_site_Å": 0.11, "largest_move_of_a_host_atom_Å": 0.11, "the_cell's_moment_μB": 0, "highest_filled_orbital": {"eV": -0.15, "percent_on_the_guest": 0}, "lowest_empty_orbital": {"eV": 1.27, "percent_on_the_guest": 0}}}}}, "structure": {"host": {"relaxed_in": "r²SCAN+rVV10", "relaxed_by": "our DFT code", "cell": {"a": 13.681, "b": 3.733, "c": 9.505, "beta": 94.74}, "sites": [["As", "4i", 0.1153, 0, 0.4327], ["As", "4i", 0.2954, 0, 0.8623], ["Se", "4i", 0.131, 0, 0.966], ["Se", "4i", 0.2728, 0, 0.3345], ["Se", "4i", 0.4666, 0, 0.7111]], "starting_structure": "a measured one from the Crystallography Open Database"}, "defect_in_r²SCAN+rVV10": {"supercell_vectors_Å": [[-0.808, 0.0, 9.471], [6.841, -9.333, 0.016], [6.841, 9.333, 0.016]], "the_16_nearest_atoms_from_the_guest_by_charge_Å": {"-1": [["Se", 0.85, -1.87, 1.69], ["Se", -2.39, 0.0, 1.19], ["Se", 0.85, 1.87, 1.69], ["Se", 2.34, 0.0, -1.35], ["Se", -0.8, -1.87, -1.78], ["Se", -0.79, 1.88, -1.78], ["As", -1.47, -1.81, 2.66], ["As", -1.47, 1.81, 2.66], ["As", 1.4, -1.88, -2.72], ["As", 1.41, 1.88, -2.72], ["As", 0.0, 3.71, 0.15], ["As", 0.0, -3.71, 0.15], ["Se", -2.35, -3.69, 1.08], ["Se", -2.35, 3.69, 1.08], ["As", -2.15, 0.0, -3.97], ["Se", 2.42, -3.72, -1.34]]}}}, "notes": {"on all the methods": ["Charges from +1 to −1 were calculated, in a supercell of 50 atoms whose images lie 9.5 Å apart. There, at one mean-value k-point, away from Γ, VASP relaxed 49 defect structures with PBEsol, and then, with r²SCAN+rVV10, the best at each charge that the defect held. A relaxation stops, often at its first step in the second functional, once it is predicted to gain under 4 meV more in the first or 8 meV in the second (16 after its first step), and that gain is counted. One that runs out of steps may have up to 50 meV left. The size correction (after Kumagai and Oba) uses a static permittivity of 13 to 101 by axis. Of the structures in PBEsol, 16 began from random distortions on the reported site, at charges of +1 and −1, and eleven of these came to no usable end. Where PBEsol left other forms near the best there, the lowest few were relaxed in r²SCAN+rVV10 too. That stage found no clearly lower state that is counted. Each of two sites of As had its own search through the charges. The numbers here are for the site As2, on which the defect costs least in r²SCAN+rVV10, to within 0.05 eV, at a charge of −1.", "The levels on the other site are only for information, and are from r²SCAN+rVV10's energies in the first supercell, counted from HSE06's valence-band top. On As1 it costs 0.52 eV more in mid-gap, and has (0/−1) shallow, under 0.01 eV from the valence-band top by a hydrogen-like model.", "Only the nearest neighbours are listed, so longer bonds may be left out.", "An element's sites are numbered in the order in which the structure lists them.", "Every value leaves out spin–orbit coupling, which in r²SCAN+rVV10 hardly changes the host's gap.", "The host was relaxed with its symmetry kept. On a coarser k-mesh that both codes took, VASP's gap with the supercell's PAW files differs from our DFT code's in HSE06 by −0.013 eV (−1.2%), and in DD-RSH-CAM by +0.009 eV (+0.9%).", "DD-RSH-CAM's share of exact exchange comes from the electronic permittivity in r²SCAN, and wasn't made self-consistent. Fitted to the screening in the random-phase approximation on r²SCAN's bands, its inverse range is 1.22 Å⁻¹.", "The search can still miss a lower structure. In 91 settled defects of a random sample, twelve further random starting structures at each charge that they held lowered the least energy at some Fermi level by over 0.1 eV in 11, in r²SCAN's first supercell. The median of those falls was 0.4 eV (17% of the gap), and the largest 1.9 eV. Counting unstable charges too, 27 of 424 states fell by over 0.1 eV. This record's values include no such further random structures.", "To scale any error here, 0.1 eV is 9.4% of this crystal's gap in HSE06. The tests and other runs of ours that the methods' notes cite mostly used earlier builds of the programs."], "on r²SCAN+rVV10": ["Aligned by the mean electrostatic potential, HSE06's valence-band top lies 0.15 eV below r²SCAN+rVV10's, and its conduction-band bottom 0.17 eV above r²SCAN+rVV10's, whose gap is 0.74 eV with the supercell's settings. Unless it is said below, a deep level stays put while those edges move, so its depth changes by that edge's shift.", "With r²SCAN+rVV10, VASP also relaxed the states that are stable or nearly so in a larger supercell, of 100 atoms whose images lie 13.7 Å apart, and corrected them likewise. That changed their energies by +0.14 eV at −1. In that cell they and the perfect crystal were last relaxed with four k-points in place of one, which by itself changed their energies by up to 0.01 eV. The results include those changes, while the structures are the first cell's. Any other charge takes the change of the nearest one that was repeated. Counting from the valence-band top, the first cell alone gave (0/−1) shallow, under 0.01 eV from the valence-band top by a hydrogen-like model. A still larger cell might move the formation energy by up to as much again, either way.", "The level (0/−1) is shallow: no deeper state of its hole was found by a search that began in PBEsol, and a hydrogen-like model with a calculated band mass of 0.57 free-electron masses binds it by under 0.01 eV. No positive state was found to be stable in the gap (though the crossing (+1/−1) lies only 0.17 eV inside the valence band).", "At a charge of −1, it has 6 Se at 2.66 to 2.71 Å, where As had 6 Se at 2.53 to 2.85 Å.", "At a charge of +1 it or the atoms near it can rearrange, but the best such structure that was found misses being stable by 0.33 eV where it comes nearest: it has 6 Se at 2.62 to 2.76 Å, where As had 6 Se at 2.53 to 2.85 Å, and lies 0.4 Å off the site, and one Se atom has moved 1.0 Å off its site, and two Se have formed a bond of 2.44 Å.", "With the Fermi level less than 0.52 eV below the conduction-band bottom its energy is below zero, so it would form until it had pushed the Fermi level back.", "The chemical potentials rest on energies at 0 K in r²SCAN+rVV10, by our DFT code, of the elements, the host and any competing phases, each relaxed within its symmetry and searched for lower magnetic states in small cells. Those phases were picked from lists of known and predicted crystals by earlier calculations and learned potentials' estimates, so one may have been missed. Unmeasured cells that seem to be only the host with a little of the guest weren't counted."], "on HSE06": ["Our DFT code then relaxed the perfect cell and three of the defect's structures in HSE06, on the same lattice but without dispersion forces. The perfect cell's atoms moved by up to 0.03 Å, which gained 0.09 eV, and the defect's structures were given the same moves beforehand. The valence-band top and the gap of 1.02 eV are HSE06's by our DFT code for the crystal's own cell, whose atoms were relaxed likewise, but on a k-mesh and with its symmetry kept. That narrowed the gap by 0.04 eV.", "At each structure's end our DFT code searched for a lower electronic state, with the net spin free. The atoms were held in that search, so it can miss a state that is lower only once they have moved. For the states that count it found none more than 0.03 eV lower.", "With r²SCAN+rVV10, VASP also relaxed the states that are stable or nearly so in a larger supercell, of 100 atoms whose images lie 13.7 Å apart, and corrected them likewise. That changed their energies by +0.14 eV at −1. In that cell they and the perfect crystal were last relaxed with four k-points in place of one, which by itself changed their energies by up to 0.01 eV. HSE06 wasn't run in that cell, and its energies at those charges are given the same changes. Any other charge takes the change of the nearest one that was repeated.", "As the Fermi level rises through the gap, the defect's charge goes from +1 to −1. (+1/−1) lies 0.01 eV above the valence-band top and 1.01 eV below the conduction-band bottom. It takes more than one electron at once, but there the charge 0 lies 0.00 eV higher by a hydrogen-like estimate, so near that a negative U isn't shown.", "Counting from the valence-band top, the study from r²SCAN+rVV10's energies, in HSE06's gap of 1.06 eV on r²SCAN's structure, has (0/−1) shallow, under 0.01 eV from the valence-band top by a hydrogen-like model.", "At a charge of −1, it has 6 Se at 2.66 to 2.72 Å, where As had 6 Se at 2.51 to 2.85 Å. At a charge of +1, it has 6 Se at 2.63 to 2.74 Å, where As had 6 Se at 2.51 to 2.85 Å, and lies 0.4 Å off the site, and one Se atom has moved 1.0 Å off its site, and two Se have formed a bond of 2.42 Å.", "In HSE06 some of the charge is in a band at a charge of 0, so that state is left out.", "The defect's own relaxation in HSE06 gained 0.05 eV at +1 and 0.02 eV at −1.", "A charge of 0 came out stable in r²SCAN, and here its energy is only an estimate, so the level that skips it may be false.", "The level (+1/−1) lies so near the valence-band top that the charge +1 may not be stable.", "This Mg has no valence electron left to give once the defect's charge is −1, so at +1 the further holes are on the host's atoms."], "on DD-RSH-CAM": ["Our DFT code then relaxed the perfect cell and three of the defect's structures in DD-RSH-CAM, on the same lattice but without dispersion forces. The perfect cell's atoms moved by up to 0.02 Å, which gained 0.05 eV, and the defect's structures were given the same moves beforehand. The valence-band top and the gap of 0.94 eV are DD-RSH-CAM's by our DFT code for the crystal's own cell, whose atoms were relaxed likewise, but on a k-mesh and with its symmetry kept. That narrowed the gap by 0.02 eV. DD-RSH-CAM's share of exact exchange falls from 100% at short range to 6% at long range, which is the inverse of the crystal's electronic permittivity, and is half way between at 0.4 Å.", "At each structure's end our DFT code searched for a lower electronic state, with the net spin free. The atoms were held in that search, so it can miss a state that is lower only once they have moved. For the states that count it found none more than 0.03 eV lower.", "With r²SCAN+rVV10, VASP also relaxed the states that are stable or nearly so in a larger supercell, of 100 atoms whose images lie 13.7 Å apart, and corrected them likewise. That changed their energies by +0.14 eV at −1. In that cell they and the perfect crystal were last relaxed with four k-points in place of one, which by itself changed their energies by up to 0.01 eV. DD-RSH-CAM wasn't run in that cell, and its energies at those charges are given the same changes. Any other charge takes the change of the nearest one that was repeated.", "As the Fermi level rises through the gap, the defect's charge goes from 0 to −1. (0/−1) is shallow: no deeper state of its hole was found, and a hydrogen-like model with a calculated band mass of 0.57 free-electron masses binds it by under 0.01 eV. No positive state was found to be stable in the gap (though the crossing (+1/−1) lies only 0.08 eV inside the valence band).", "Counting from the valence-band top, the study from r²SCAN+rVV10's energies, in HSE06's gap of 1.1 eV, has (0/−1) shallow, under 0.01 eV from the valence-band top by a hydrogen-like model.", "At a charge of −1, it has 6 Se at 2.66 to 2.72 Å, where As had 6 Se at 2.52 to 2.84 Å.", "At a charge of +1 it can rearrange, but the best such structure that was found misses being stable by 0.16 eV where it comes nearest: it has 6 Se at 2.63 to 2.76 Å, where As had 6 Se at 2.52 to 2.84 Å, and lies 0.4 Å off the site, and one Se atom has moved 1.0 Å off its site, and two Se have formed a bond of 2.40 Å.", "In DD-RSH-CAM some of the charge is in a band at a charge of 0, so that state is left out.", "The defect's own relaxation in DD-RSH-CAM gained 0.03 eV at +1 and 0.02 eV at −1.", "These further numbers aren't settled. A state at a charge of 0 isn't counted, since some of the charge is in a band. If it is counted, then by DD-RSH-CAM's own states, at +1, 0 and −1, (0/−1) lies 0.00 eV inside the valence band. The energy of so spread a hole depends on the cell. At its one k-point, the perfect crystal's highest filled level lies 0.15 eV below the valence-band top, and the hole gains up to 0.10 eV by exchange with itself.", "A shallow level's depth isn't the hybrid's own, since the model takes the mass and permittivity that the study in r²SCAN used."]}, "run_times": ["HSE06 single point, with a search for lower states, in our DFT code (50 atoms): 214 s on 8 vCPUs (AMD EPYC).", "HSE06 relaxation, with a search for lower states, in our DFT code, 4 runs (50 atoms): 167 to 574 s each on 8 vCPUs (AMD EPYC, Intel Xeon).", "HSE06 band edges of the host in our DFT code (10 atoms): 22 s on 16 vCPUs (AMD EPYC).", "HSE06 relaxation of the host's own cell in our DFT code (10 atoms): 69 s on 8 vCPUs (AMD EPYC).", "HSE06 band edges of the host in our DFT code (10 atoms): 39 s on 8 vCPUs (AMD EPYC).", "DD-RSH-CAM single point, with a search for lower states, in our DFT code (50 atoms): 234 s on 8 vCPUs (AMD EPYC).", "DD-RSH-CAM relaxation, with a search for lower states, in our DFT code, 4 runs (50 atoms): 208 to 906 s each on 8 vCPUs (AMD EPYC, Intel Xeon).", "DD-RSH-CAM band edges of the host in our DFT code (10 atoms): 30 s on 16 vCPUs (AMD EPYC).", "DD-RSH-CAM relaxation of the host's own cell in our DFT code (10 atoms): 66 s on 8 vCPUs (AMD EPYC).", "DD-RSH-CAM band edges of the host in our DFT code (10 atoms): 181 s on 8 vCPUs (Intel Xeon).", "HSE06 single point of a reference in our DFT code, 2 runs (2 atoms): 17 to 28 s each on 8 vCPUs (AMD EPYC).", "r²SCAN+rVV10 single point, with a search for lower states, in our DFT code, 2 runs (50 atoms): 61 to 80 s each on 8 vCPUs (Intel Xeon).", "r²SCAN+rVV10 single point of a reference in our DFT code, 2 runs (2 atoms): 5 to 7 s each on 8 vCPUs (Intel Xeon)."]}